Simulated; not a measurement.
{"formula": "MnFe2O4", "space_group": "Fd-3m", "property": "the elastic constants, and the bulk, shear and Young's moduli", "method": {"name": "small strains, starting from the crystal as relaxed in r²SCAN", "program": "VASP 6.6.1", "run_in": "r²SCAN", "as_run": ["VASP strained the relaxed crystal, in r²SCAN."], "in_general": "The cell is strained slightly along each independent direction, its atoms are relaxed, and the elastic constants are read from the stresses, in the ground state's own method and magnetic order. The moduli are Hill's means for a dense polycrystal at 0 K. They say how a perfect crystal gives at first, and nothing of when it yields or breaks. Our DFT code, VASP or ABINIT gives the forces and stresses, and our own scripts fit the constants to them. Outside our DFT code they also relax the atoms, and they correct VASP's stress for its cutoff.", "caveats": ["The ground state's runs didn't search the filling of the open d or f shell, so a state of lower energy, perhaps with a gap, may have been missed.", "It is calculated as a normal spinel, with all the Mn on the tetrahedral sites. Real samples are partly inverted."]}, "notes": ["VASP strained the relaxed crystal, in r²SCAN."], "values": {"bulk_modulus_in_GPa": 172, "shear_modulus_in_GPa": 63, "Young's_modulus_in_GPa": 167}, "structure": {"origin_choice": 2, "cell": {"a": 8.456}, "sites": [["Mn", "8a", 0.125, 0.125, 0.125], ["Fe", "16d", 0.5, 0.5, 0.5], ["O", "32e", 0.2592, 0.2592, 0.2592]], "relaxed_in": "r²SCAN", "starting_structure": "a measured one from the Crystallography Open Database"}, "notes_on_the_results": {"notes": ["Elastic constants in GPa (atoms relaxed under strains of about 2%): C₁₁ = 227, C₁₂ = 144, C₄₄ = 82.7.", "A polycrystal, by Hill's mean: bulk modulus 172 GPa, shear modulus 62.6 GPa, Young's modulus 167 GPa, Poisson's ratio 0.34."]}, "run_times": {"this_calculation": ["The learned potential PET-OMat, finite-difference Hessian to precondition DFT's relaxation, 3 runs (14 atoms): 10 to 14 s each on 4 vCPUs (Intel Xeon), summing to 34 s.", "VASP, r²SCAN relaxation in a fixed cell for the elastic constants, 2 runs (14 atoms, 10×10×10 k-mesh, spin-polarised, 4 steps): 45 to 57 min each on 32 vCPUs.", "VASP, r²SCAN relaxation in a fixed cell for the elastic constants (14 atoms, 10×10×10 k-mesh, spin-polarised, 2 steps): 21 min on 16 vCPUs (Intel Xeon).", "Together these used 60 vCPU-hours."]}}